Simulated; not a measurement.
{"formula": "CdGaSbS", "space_group": "R3m", "property": "surface energy and band edges", "of": {"face": "(1 1 -2 0)", "termination": "CdGaSbS, with CdGaSbS at 2.12 Å beneath it as cut"}, "method": {"name": "r²SCAN+rVV10 on a slab, with HSE06 for the band edges that are marked so", "program": "dft", "known_error": "In our tests on ten faces, ionisation energies were on average 0.4 eV off in HSE06 and 0.8 in r²SCAN, and up to 1.1 and 1.7 too low (MgO), and seven faces' affinities 0.3 and 0.4 eV off on average, and up to 0.9 and 1.2; the surface energy is untested."}, "notes": ["The cut breaks 4.0 Cd–S (2.60 Å) and 4.0 Ga–Sb (2.60 Å) bonds per nm², for the two new faces together.", "The slab is bare and stoichiometric. A learned potential (PET-OMat) chose its cut and starting positions, from which r²SCAN+rVV10 relaxed it, with its middle held. A reconstruction may have been missed.", "The remaining notes are on the crystal's structure and ground state.", "Without spin–orbit coupling, a narrow gap in r²SCAN+rVV10 of a compound of Sb, Te, Hg or Tl can be too wide as well as too narrow.", "With spin–orbit coupling a gap in r²SCAN+rVV10 is usually too narrow, so it needn't be nearer the real one than the gap without."], "values": {"surface_energy_J_per_m2": 0.56, "ionisation_energy_eV": 4.87, "electron_affinity_eV": 4.34, "ionisation_energy_hse06_eV": 5.03, "electron_affinity_hse06_eV": 4.12, "gap_at_face_eV": 0.52, "tensile_surface_stress_averaged_over_directions_N_per_m": 0.3, "outer_atoms_move_out_from_slab_middle_A": {"Cd": -0.58, "Ga": -0.46, "Sb": 0.42, "S": -0.08}}, "structure": {"cell": {"a": 4.239, "c": 20.65}, "sites": [["Cd", "3a", 0, 0, 0], ["Ga", "3a", 0, 0, 0.489], ["Sb", "3a", 0, 0, 0.8655], ["S", "3a", 0, 0, 0.3762]], "relaxed_in": "r²SCAN+rVV10", "starting_structure": "a calculated one, made by putting other elements into a structure from the Materials Project or the Crystallography Open Database and relaxing it with the learned potential PET-OMat", "slab": {"atoms": 40, "thickness_A": 21.2, "surface_cell": {"a": 7.31, "b": 7.34, "gamma": 109.6}}}, "ground_state": {"method": "r²SCAN+rVV10", "program": "dft", "energy_above_hull_meV_per_atom": 14, "magnetic_order": "none"}, "notes_on_the_results": {"notes": ["The values leave out spin–orbit coupling, which takes the crystal's gap from 0.52 to 0.32 eV, and can move both band edges."]}, "run_times": {"this_property": ["The learned potential PET-OMat, first guess at the structure, which DFT may not use (4 atoms): 9 s on 4 vCPUs (AMD EPYC).", "The learned potential PET-OMat, screening and relaxations of candidate slabs, 4 runs (at most 128 atoms): from 42 s (1 face) to 2.6 min (12 faces) on 16 vCPUs (AMD EPYC), summing to 5.0 min.", "r²SCAN+rVV10 relaxation in a fixed cell, 8 runs (cell with vacuum): from 36 s (16 atoms, 36 k-points, 6 steps) to 2.7 min (80 atoms, 6 k-points, 6 steps) on 16 vCPUs (AMD EPYC), summing to 9.7 min.", "r²SCAN+rVV10 relaxation in a fixed cell (28 atoms, 12 k-points, cell with vacuum, 5 steps): 2.1 min on 4 vCPUs (Intel Xeon 6975P-C).", "r²SCAN+rVV10 single point, 20 runs: from 17 s (8 atoms, 224 k-points) to 4.9 min (80 atoms, 39 k-points, cell with vacuum) on 16 vCPUs (AMD EPYC), summing to 29 min.", "r²SCAN+rVV10 single point, 7 runs: from 7 s (4 atoms, 256 k-points) to 2.3 min (28 atoms, 21 k-points, cell with vacuum) on 4 vCPUs, summing to 5.7 min.", "r²SCAN+rVV10 single point with band energies, 4 runs (cell with vacuum): from 63 s (40 atoms, 16 k-points, bands at 20 k-points) to 5.8 min (80 atoms, 14 k-points, bands at 15 k-points) on 16 vCPUs (AMD EPYC), summing to 11 min.", "r²SCAN+rVV10 single point with band energies (4 atoms, 196 k-points, bands at 1 k-point): 7 s on 4 vCPUs (AMD EPYC).", "HSE06 single point with band energies (4 atoms, 196 k-points, bands at 1 k-point): 20 s on 16 vCPUs (AMD EPYC).", "HSE06 single point, 3 runs (cell with vacuum): from 9.8 min (16 atoms, 15 k-points) to 13 min (28 atoms, 8 k-points) on 16 vCPUs (AMD EPYC), summing to 34 min.", "HSE06 single point (56 atoms, 4 k-points, cell with vacuum): 51 min on 32 vCPUs (AMD EPYC).", "Together these used 52 vCPU-hours.", "These runs were for 5 cuts of its faces together."]}}